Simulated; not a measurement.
{"formula": "Ti5Ir6Cu", "space_group": "Immm", "property": "orbital make-up of the electronic states", "method": {"name": "r²SCAN, with Löwdin's projections of the states", "program": "our DFT code", "known_error": "In our tests on 61 crystals, our DFT code and VASP agreed within 0.05 eV on a centre and 1 point on a share nine times in ten, but another choice of orbitals often changes a share by 10 to 60% of itself, and typically moves a centre by 0.1 eV, or by 0.3 for an early metal's d and 0.7 for a metal's p."}, "notes": ["Our DFT code projects the states on free atoms' orbitals, made orthogonal by Löwdin's method, and our own script averages over energy, so counts and shares are approximate.", "A shell's centre is the mean energy of the middle 80% of its filled states, over all its element's atoms, and its marks are the means around their 10% and 90% points. Its count includes its share of the bonds, so a formally empty shell has one too.", "Energies are from the Fermi level, and states are counted down to −12 eV, or −17 for Ti 3d. A shell may have gaps between its marks, so its centre is a mean and needn't be a level. Weight in a distant band can pull a mark far out, and the centre too.", "Densities of states are of both spins, and are converged to about 5%, except beside narrow peaks and in dips. Those at the Fermi level are averaged over about 0.1 eV, so beside a steep edge they take in its tail.", "The rest of the states lies in shells that aren't named, such as most elements' outer s, or in no orbital, as between the atoms. Most metals' empty p shells aren't projected on, so their neighbours' counts and shares take in part of that weight.", "These states are calculated without spin–orbit coupling, which would split Ir 5d."], "structure": {"cell": {"a": 4.135, "b": 6.846, "c": 12.363}, "sites": [["Ti", "2a", 0, 0, 0], ["Ti", "4i", 0, 0, 0.3521], ["Ti", "4j", 0.5, 0, 0.1769], ["Ir", "4h", 0, 0.2701, 0.5], ["Ir", "8l", 0, 0.2391, 0.1685], ["Cu", "2d", 0.5, 0, 0.5]], "relaxed_in": "r²SCAN", "starting_structure": "a calculated one from the Alexandria database"}, "values": {"filled_shells": {"Ti 3d": {"electrons_per_atom": 2.8, "centre_eV": -3.2, "lower_mark_eV": -5.6, "upper_mark_eV": -0.7}, "Ir 5d": {"electrons_per_atom": 8.0, "centre_eV": -3.66, "lower_mark_eV": -5.5, "upper_mark_eV": -1.6}, "Cu 3d": {"electrons_per_atom": 9.7, "centre_eV": -3.04, "lower_mark_eV": -4.6, "upper_mark_eV": -1.7}}, "states_at_the_fermi_level_per_eV_per_atom": 0.57, "mean_states_per_eV_per_atom_in_ranges_from_the_fermi_level": {"−1.5 to 0 eV": 0.51, "−0.3 to 0 eV": 0.44, "0 to 0.3 eV": 0.83, "0 to 1.5 eV": 1.2}, "shares_at_the_fermi_level_percent": {"Ti 3d": 56, "Ir 5d": 25, "Cu 3d": 2, "the rest": 16}, "states_at_the_fermi_level_per_eV_per_atom_of_its_element": {"Ti 3d": 0.77, "Ir 5d": 0.29, "Cu 3d": 0.16}}, "ground_state": {"method": "r²SCAN", "program": "our DFT code", "energy_above_hull_meV_per_atom": 19, "magnetic_order": "none"}, "notes_on_the_results": {"notes": ["Within 1.5 eV of the Fermi level the density of states, per eV and atom and averaged over about 0.1 eV, is highest (1.72) at +1.15 eV. Within 1.5 eV of the Fermi level it is lowest (0.36) at −0.60 eV."]}, "run_times": {"this_property": ["Our DFT code, r²SCAN single point with density of states (12 atoms, 9×9×9 k-mesh, 17×17×17 k-mesh for the density of states): 2.5 min on 16 vCPUs (Intel Xeon)."]}}